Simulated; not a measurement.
{"formula": "Tl3Bi2ScTe6", "space_group": "C2/m", "property": "Bader charges", "method": {"name": "r²SCAN+rVV10, with Bader's analysis of the density", "program": "our DFT code", "known_error": "In our tests on over 100 crystals, our DFT code's and VASP's mean charges of an element differed by 0.01 e in the median, and by about 0.3 e at most, in perchlorates, where our DFT code's match a calculation with all the electrons."}, "notes": ["A Bader charge is not an oxidation state: in a salt it's usually smaller, and in an alloy it also counts how the atoms share the space.", "Our own script averages the atoms' charges, and gives any maximum of the density on a bond between two like atoms of a non-metal or metalloid to those atoms.", "The values leave out spin–orbit coupling.", "The remaining notes are on the crystal's structure and ground state.", "The ground state's two gaps alone don't show whether spin–orbit coupling has inverted the bands.", "Without spin–orbit coupling, the gap in r²SCAN+rVV10 of a compound of Pb, Bi or Po can be far wider than the real one, as it is in PbTe and Bi₂Te₃.", "With spin–orbit coupling a gap in r²SCAN+rVV10 is usually too narrow, unless the bands are inverted, so it needn't be nearer the real one than the gap without."], "structure": {"cell": {"a": 7.68, "b": 13.301, "c": 8.305, "beta": 107.93}, "sites": [["Tl", "2a", 0, 0, 0], ["Tl", "4g", 0, 0.3283, 0], ["Bi", "4h", 0, 0.1656, 0.5], ["Sc", "2d", 0, 0.5, 0.5], ["Te", "4i", 0.2563, 0, 0.7178], ["Te", "8j", 0.2298, 0.3415, 0.7154]], "relaxed_in": "r²SCAN+rVV10", "starting_structure": "a calculated one from the Alexandria database"}, "values": {"mean_charges_e": {"Tl": 0.46, "Bi": 0.84, "Sc": 1.7, "Te": -0.79}, "mean_basin_volumes_Å3": {"Tl": 31.7, "Bi": 26.5, "Sc": 12.3, "Te": 40.5}}, "ground_state": {"method": "r²SCAN+rVV10", "program": "our DFT code", "energy_above_hull_meV_per_atom": 4, "magnetic_order": "none"}, "run_times": {"this_property": ["Our DFT code, r²SCAN+rVV10 single point with Bader charges (12 atoms, 100 k-points): 24 s on 16 vCPUs (Intel Xeon)."]}}